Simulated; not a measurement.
{"formula": "Mn2CoZn", "space_group": "P4mm", "property": "optical response and colour of a metal", "method": {"name": "r²SCAN", "program": "dft", "known_error": "In our tests on 21 metals, its reflectance near 633 nm missed the measured one by 4 percentage points in the median, but by 19 to 28 in copper, TiN and AuAl₂, and in an earlier test by 38 in VN."}, "notes": ["The spectrum is that of independent particles, without local fields or spin–orbit coupling. The free electrons' damping isn't calculated, but taken as 0.1 eV. The transitions between bands are smeared by 0.1 eV, and their lifetimes, which would smooth peaks and dips, are left out.", "A reflectance is a flat surface's at normal incidence, and the colour is that of its mirror reflection in daylight. They and ε are means over polarisations. The film is free-standing and has that mean ε, and the sunlight is AM1.5G. The sphere is far smaller than the wavelength, and a value for a range is a mean over photon energy. The dip is the lowest clear local minimum from 390 to 750 nm, and its place is only rough.", "These are the figures of the magnetic order that is given, and can change much with that order. The plasma energy and colour can be far off if the moments are false.", "The lowest plasmon is taken as the first energy at which ε₁ rises through zero with an ε₂ under 2, or under 5 if that zero is sharp. The strongest peak of energy loss can lie far higher. Over 8 eV ε₁ often grazes zero, so the plasmon can be many eV wide, and another zero could have counted. Its energy hasn't been tested against measurement.", "The remaining notes are on the crystal's structure and ground state.", "r²SCAN puts the magnetic metals Cr, Fe and Co too low in energy beside many of their compounds, so one that has been made can seem unstable, most of all where that element is among its competing phases.", "r²SCAN can give a metal moments that are too large, or that the real one lacks, and can choose the wrong order.", "r²SCAN's large moments on Mn made several metals' volumes over 5% too large in our tests."], "caution": "The crystal's structure or ground state is in some doubt; see the notes after the results.", "structure": {"cell": {"a": 3.008, "c": 5.759}, "sites": [["Mn", "1a", 0, 0, 0], ["Mn", "1b", 0.5, 0.5, 0.263], ["Co", "1a", 0, 0, 0.4938], ["Zn", "1b", 0.5, 0.5, 0.723]], "relaxed_in": "r²SCAN", "starting_structure": "a calculated one from the Alexandria database"}, "values": {"unscreened_plasma_energy_of_free_electrons_eV": 4.14, "least_unscreened_plasma_energy_over_polarisations_eV": 3.71, "polarisation_of_plasmon_and_onset": "across c", "lowest_plasmon_eV": 13.85, "interband_onset_eV": null, "reflectance_percent": {"450 nm": 48, "550 nm": 52, "633 nm": 58, "650 nm": 57}, "permittivity_at_633_nm": {"ε1": 3.2, "ε2": 29}, "dip_in_reflectance": {"wavelength_nm": 460, "reflectance_percent": 48}, "interband_ε2": {"0.5 eV": 32, "0.75 eV": 31, "1 eV": 14, "1.25 eV": 17, "1.5 eV": 19, "2 eV": 27, "3 eV": 22, "5 eV": 7.9}, "colour_CIELAB": {"L*": 78, "a*": 3, "b*": 4, "C*": 5}, "sunlight_absorbed_by_an_opaque_piece_percent": 46, "daylight_through_a_10_nm_film_percent": 21, "width_of_hyperbolic_range_eV": 0.0, "absorption_of_a_small_sphere_in_water_um2_per_um3": {"400 to 700 nm": 12, "700 to 1350 nm": 5.3}, "mean_interband_ε2_from_800_to_2500_nm": 21}, "ground_state": {"method": "r²SCAN", "program": "dft", "energy_above_hull_meV_per_atom": 77, "magnetic_order": "ferrimagnetic", "kind_of_order_is_decided_in_this_method": false}, "notes_on_the_results": {"notes": ["The free electrons' plasma energy is 4.14 eV (4.3 across c and 3.7 along c). The plasmon is given for light polarised across c, where the crystal conducts best. That polarisation's ε₁ first rises through zero at 1.06 eV, but with an ε₂ of 15 that is too damped to count as a plasmon. The lowest zero that is sharp, or has little loss, is the plasmon at 13.85 eV.", "Up to 8 eV, the mean ε₂ of the transitions between bands has local peaks of 30 at 1.9 eV and 22 at 3.1 eV. For light polarised across c, the ε₂ of the transitions between bands is already over 1 at 0.3 eV, the lowest energy that is looked at, so no onset is given. A clear window, in which it stays under 1 just above the plasmon, is looked for only where the plasmon lies under 5 eV.", "At 633 nm, by axis, ε is 5.5 + 28i across c and −1.5 + 31i along c. Depending on the polarisation, it reflects 57% across c and 61% along c, a contrast of 5 points by the unrounded values.", "Between 0.5 and 5 eV, a small sphere of it in water absorbs with its most prominent peak at 1.03 eV, where its cross-section for each volume is 6.5 μm² per μm³ and ε is −2.0 + 16i for the polarisation that absorbs most. By 5 eV that cross-section has risen further, to 63. The sphere's plasmon needs ε₁ near −3.5 and a small ε₂.", "From 1.94 eV to 2.13 eV, ε₁ is negative for one polarisation and positive for another, and that is the widest of several such stretches. But to count as hyperbolic it has to be larger in size than ε₂ in both, and no such range is 0.05 eV wide. Within that stretch it comes nearest at 2.01 eV, where ε is 2.9 + 27i across c and −2.7 + 27i along c.", "The remaining notes are on the crystal's structure and ground state.", "The magnetic order is undecided, since the lowest states are too close to rank with confidence."]}, "run_times": {"this_property": ["r²SCAN single point with independent-particle optics (4 atoms, 3,872 k-points, 968-point k-mesh for the optics, 65 bands, k·p interpolation between the k-points, spin-polarised): 84 s on 4 vCPUs (AMD EPYC)."]}}